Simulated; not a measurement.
{"formula": "Cu2CoSnS4", "space_group": "I-42m", "property": "the electronic and static permittivities, Born charges and optical vibrations at Γ", "method": {"name": "the dielectric response, starting from the crystal as relaxed in B3LYP", "program": "our DFT code", "as_run": ["Our DFT code calculated the response to a field and the vibrations at Γ by perturbation theory in B3LYP, for the relaxed crystal, in its magnetic order and averaged over that order's domains. The force constants come from a coarser k-mesh than usual, on which soft polar vibrations come out too soft."], "in_general": "Perturbation theory gives the electronic permittivity and, except in most magnets, the Born charges. Where it can't take the ground state's functional, another stands in. Harmonic vibrations give the ions' part. Against measurements, r²SCAN's electronic permittivity was typically 5% off (HSE06's 2%), at worst 31% high or 66% low, and the top frequency 3%. Across 120 crystals, r²SCAN's static permittivity was typically 4% off below 20, and 21% above. Our DFT code gives the electrons' response and force constants. A repeat uses VASP. Our own scripts take slopes where runs give only forces or Berry phases, impose symmetry and sum rules, find the modes, and apply Gonze and Lee's formulas."}, "notes": ["Our DFT code calculated the response to a field and the vibrations at Γ by perturbation theory in B3LYP, for the relaxed crystal, in its magnetic order and averaged over that order's domains. The force constants come from a coarser k-mesh than usual, on which soft polar vibrations come out too soft."], "caution": "Some of these results are doubtful; see the notes after them.", "structure": {"cell": {"a": 5.499, "c": 11.071}, "sites": [["Cu", "4d", 0, 0.5, 0.25], ["Co", "2a", 0, 0, 0], ["Sn", "2b", 0, 0, 0.5], ["S", "8i", 0.2425, 0.2425, 0.1284]], "relaxed_in": "B3LYP", "starting_structure": "a measured one from the Crystallography Open Database"}, "values": {"electronic_permittivity": null, "static_permittivity": null, "refractive_index": null, "birefringence": null, "lowest_optical_vibration_at_Γ_in_cm⁻¹": null, "highest_vibration_at_Γ_without_the_longitudinal_shift_in_cm⁻¹": null, "highest_vibration_at_Γ_with_the_longitudinal_shift_in_cm⁻¹": null}, "notes_on_the_results": {"notes": ["This tool's values are printed only as calculated, and are too unsure to count as results. The response to a field didn't converge with the k-points of our usual mesh, and a run on a finer one gave no result.", "Electronic permittivity ε∞, with the ions held: 7.04 in the plane of a and b and 7.25 along c, with a mean of 7.11. Well below the gap and above the vibrations, the mean gives a refractive index of 2.667, and the birefringence is 0.039, with the higher index for a field along c.", "Born charges in e, as means over directions: Cu +0.89, Co +1.70 (principal values +1.18, +1.96 and +1.96), Sn +3.13, S −1.65 (principal values −2.30, −1.46 and −1.19).", "Static permittivity, with the ions free and the cell held: 9.63 in the plane of a and b and 9.09 along c, with a mean of 9.45. Of the 2.33 that the ions add to the mean, 0.78 comes from the vibration at 219 cm⁻¹ (kinetic energy 78% S and 16% Cu), 0.48 from that at 322 cm⁻¹ (83% S and 17% Sn) and 0.39 from that at 275 cm⁻¹ (78% S and 21% Co). The lowest vibration that adds 0.1 or more is at 136 cm⁻¹ (70% Cu, 11% S and 11% Co), and adds 0.17. The polar vibrations' mean frequency, weighted by what each adds and taken over inverse squares, is 223 cm⁻¹. That leaves out those under 112 cm⁻¹, which together add only 0.04.", "Optical vibrations at Γ, without the longitudinal shift, in cm⁻¹: 79, 81* (×2), 100* (×2), 112*, 136*, 162* (×2), 219* (×2), 251, 275* (×2), 280, 283, 299*, 308, 322* (×2), 332*. Those marked * are infrared-active. The lowest one's kinetic energy is 94% Cu, and the highest one's 86% S and 13% Sn. With the field that a long polar wave brings, the highest frequency in any direction is 344 cm⁻¹, and that vibration's kinetic energy is 78% S and 18% Sn."], "on_the_method": {"caveats": ["This tool's values are printed only as calculated, and are too unsure to count as results."]}}, "run_times": {"this_calculation": ["Our DFT code, B3LYP DFPT Γ-point phonons with their ground state (16 atoms, 15 k-points, spin-polarised): 96 min on 32 vCPUs (Intel Xeon).", "Our DFT code, B3LYP single point (16 atoms, 30 k-points, spin-polarised): 3.8 min on 16 vCPUs (Intel Xeon).", "Our DFT code, B3LYP DFPT permittivity and Born charges with their ground state (16 atoms, 30 k-points, spin-polarised): 60 min on 32 vCPUs (Intel Xeon).", "Our DFT code, B3LYP DFPT permittivity and Born charges with their ground state, unfinished (16 atoms, 98 k-points, spin-polarised): 10 h on 32 vCPUs (AMD EPYC).", "Together these used 405 vCPU-hours."]}}